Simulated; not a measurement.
{"formula": "Y3MnAlS7", "space_group": "P6_3", "property": "lattice thermal conductivity", "of": {"temperature_K": 300}, "method": {"name": "the phonons' Boltzmann equation with three-phonon, four-phonon and isotope scattering but none by spins, and wave-like tunnelling between branches, on forces from r²SCAN", "program": "The DFT code, phono3py 4.13 and FourPhonon 1.3, with our own scripts for the force constants", "known_error": "In our test of r²SCAN near 300 K on 44 crystals that are bonded in three dimensions, it lay typically 13% above single crystals' measured values and 50% above polycrystals', and one in ten was off by a factor of 2. None of those was a metal or a magnet, or held hydrogen."}, "notes": ["The crystal is taken as perfectly ordered, and any mixing of its elements on one kind of site, as in a solid solution, would usually lower the conductivity, and greatly if their masses differ widely.", "The conductivity is a mean over directions, for the perfect lattice as it is at 0 K, whether or not that survives to this temperature.", "The force constants were fitted to the forces in 58 randomly displaced supercells, with Born charges found by perturbation theory with PBEsol+U, on the crystal as relaxed in that, with a U of 3.9 eV on Mn.", "The forces are those of the antiferromagnetic state that was calculated, at 0 K. Heat that the spins carry is left out, and so is their scattering of phonons. That scattering would lower the lattice's part, above all where the spins are disordered. In our test at 300 K, MnF₂, MnO and MnTe, and NiO and Fe₂O₃ with a U, came out at 0.7 to 1.4 times their measured conductivities, but Cr₂O₃ at 3.4 times.", "The strongest bonds set the cubic forces' share, which says little of a loosely held atom.", "The carriers' medians are weighted by the heat that each mode carries, and that of the free path needn't be the product of the other two. These medians follow whichever modes still carry the heat, so more scattering can raise them.", "Branches are counted from the lowest at each wavevector.", "The phonons' mesh has 225 wavevectors, and a listed mode's share of the heat is that of all its equivalent wavevectors together. The modes nearest Γ also stand for the longer waves that the mesh misses, so their shares, and those of the lowest frequencies, depend on the mesh.", "Tunnelling between branches is in the conductivity, and is left out of the shares of the heat and of the medians.", "The grains' walls are taken to scatter every phonon. The values by axis within one grain have the bulk crystal's tunnelling.", "An element's sites are numbered in the order in which the structure lists them.", "The heat capacity and the diffusivity too are the vibrations' alone.", "Wavevectors q are in the reciprocal axes of the conventional cell.", "The remaining notes are on the crystal's structure and ground state.", "r²SCAN can choose the wrong magnetic order, or give one to a crystal that really has none."], "caution": "The crystal's structure or ground state is in some doubt; see the notes after the results.", "structure": {"cell": {"a": 9.683, "c": 6.148}, "sites": [["Y", "6c", 0.1514, 0.3799, 0], ["Mn", "2a", 0, 0, 0.3217], ["Al", "2b", "1/3", "2/3", 0.4241], ["S", "2b", "1/3", "2/3", 0.7875], ["S", "6c", 0.0934, 0.5733, 0.2679], ["S", "6c", 0.1043, 0.2425, 0.5876]], "relaxed_in": "r²SCAN", "starting_structure": "a calculated one from the Materials Project"}, "values": {"conductivity_W_per_m_K": 1.9, "conductivity_by_axis_W_per_m_K": {"a": 1.6, "b": 1.6, "c": 2.4}, "isotopically_pure_conductivity_W_per_m_K": 1.9, "conductivity_in_100_nm_grains_W_per_m_K": 1.4, "conductivity_by_axis_within_one_100_nm_grain_W_per_m_K": {"a": 1.2, "b": 1.2, "c": 1.8}, "frequency_below_which_heat_is_carried_in_100_nm_grains_cm-1": {"50%": 49, "90%": 128}, "percent_of_heat_by_the_lowest_three_branches_in_100_nm_grains": 77, "lattice_thermal_diffusivity_mm2_per_s": 1.0, "isochoric_heat_capacity_MJ_per_m3_K": 1.8, "heat_carriers": {"median_free_path_nm": 36, "median_speed_km_per_s": 2.8, "median_lifetime_ps": 10, "percent_of_heat_capacity_that_carries_half_the_heat": 0.44}, "frequency_below_which_heat_is_carried_cm-1": {"50%": 42, "90%": 97}, "percent_of_heat_by_frequency_cm-1": {"0 to 40": 37, "40 to 60": 40, "60 to 80": 9, "80 to 100": 4, "100 to 120": 2, "120 to 140": 2, "140 to 160": 1, "over 160": 4}, "percent_of_heat_by_branch": {"1": 32, "2": 26, "3": 26, "4": 2, "5": 1, "6": 1, "7 to 72": 13}, "modes_that_carry_the_most_heat": [{"branch": 3, "at": "q = (1/5, 0, 0)", "equivalent_wavevectors": 6, "frequency_cm-1": 41, "speed_km_per_s": 4.7, "lifetime_ps": 14, "percent_of_heat": 8.3}, {"branch": 1, "at": "q = (1/5, 0, 1/9)", "equivalent_wavevectors": 12, "frequency_cm-1": 29, "speed_km_per_s": 2.7, "lifetime_ps": 23, "percent_of_heat": 7.6}, {"branch": 3, "at": "q = (1/5, 0, 1/9)", "equivalent_wavevectors": 12, "frequency_cm-1": 53, "speed_km_per_s": 4.6, "lifetime_ps": 7.8, "percent_of_heat": 7.2}, {"branch": 3, "at": "q = (0, 0, 1/9)", "equivalent_wavevectors": 2, "frequency_cm-1": 32, "speed_km_per_s": 5.2, "lifetime_ps": 37, "percent_of_heat": 7.1}, {"branch": 2, "at": "q = (1/5, 0, 1/9)", "equivalent_wavevectors": 12, "frequency_cm-1": 32, "speed_km_per_s": 3.0, "lifetime_ps": 16, "percent_of_heat": 6.1}, {"branch": 1, "at": "q = (1/5, 0, 0)", "equivalent_wavevectors": 6, "frequency_cm-1": 25, "speed_km_per_s": 3.0, "lifetime_ps": 24, "percent_of_heat": 5.8}, {"branch": 2, "at": "q = (1/5, 0, 0)", "equivalent_wavevectors": 6, "frequency_cm-1": 26, "speed_km_per_s": 3.2, "lifetime_ps": 18, "percent_of_heat": 5.0}, {"branch": 1, "at": "q = (1/5, 0, 2/9)", "equivalent_wavevectors": 12, "frequency_cm-1": 42, "speed_km_per_s": 2.9, "lifetime_ps": 13, "percent_of_heat": 3.6}], "heat_capacity_weighted_anharmonic_linewidth_percent_of_frequency": 2.4, "cubic_forces_at_classical_thermal_displacements_percent_of_harmonic": 18, "four_phonon_percent_of_heat_carrying_phonons_scattering": 5, "tunnelling_percent_of_conductivity": 15}, "ground_state": {"method": "r²SCAN", "program": "dft", "energy_above_hull_meV_per_atom": 12, "magnetic_order": "antiferromagnetic"}, "notes_on_the_results": {"notes": ["The conductivity would be 5% higher without four-phonon scattering, and unchanged in the relaxation-time approximation.", "Our own correction for the longest sound waves, which phono3py's mesh samples poorly, gives 17% of the conductivity.", "Tunnelling isn't calculated again for the mean values without four-phonon scattering, with one isotope of each element and in grains, but is held at 0.28 W/(m K).", "By the fitted force constants, the lowest optical mode at Γ is 64 cm⁻¹, moving the atoms mostly perpendicular to c, with 81% of its kinetic energy on Y and 18% on S; and the lowest mode of the waves that double the cell, at M, is 53 cm⁻¹, moving the atoms mostly perpendicular to c, with 57% of its kinetic energy on Y, 30% on S (16% on S3 and 13% on S2) and 11% on Mn.", "A separate calculation of its harmonic spectrum, by frozen waves, found no imaginary mode at its own wavevectors.", "The remaining notes are on the crystal's structure and ground state.", "Without a U, the gap in r²SCAN of a compound with moments on an open d shell can be several times too narrow."]}, "run_times": {"this_property": ["Drawing of randomly displaced supercells: 2 s on 4 vCPUs (AMD EPYC).", "r²SCAN single point, 62 runs (spin-polarised): from 18 s (72 atoms, 3 k-points) to 2.6 min (120 atoms, 12 k-points) on 16 vCPUs (AMD EPYC), summing to 40 min.", "PBEsol+U single point (24 atoms, 36 k-points, spin-polarised): 29 s on 4 vCPUs (AMD EPYC).", "PBEsol+U single point (24 atoms, 96 k-points, spin-polarised): 15 s on 16 vCPUs (AMD EPYC).", "PBEsol+U relaxation (24 atoms, 36 k-points, spin-polarised, 6 steps): 20 s on 16 vCPUs (AMD EPYC).", "PBEsol+U single point with band energies, 3 runs (24 atoms, 96 k-points, spin-polarised): from 47 s (bands at 61 k-points) to 65 s (bands at 77 k-points) on 16 vCPUs (AMD EPYC), summing to 2.7 min.", "PBEsol+U DFPT permittivity and Born charges with their ground state (24 atoms, 45 k-points, 288-point k-mesh for the field's response in a reduced basis, spin-polarised): 11 min on 32 vCPUs (AMD EPYC).", "phono3py and FourPhonon, phonon Boltzmann transport with three-phonon scattering and randomly sampled four-phonon processes, after a fit of force constants to given forces (24 atoms, 225 three-phonon q-points): 2.6 min on 16 vCPUs (Intel Xeon).", "Together these used 18 vCPU-hours."]}}